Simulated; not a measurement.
{"material": "amorphous As₃₅In₁₇Se₄₈", "family": "selector and phase-change alloys", "design": {"base": "Se", "second": "As", "second_percent": 35, "third": "In", "third_percent": 17, "fourth": null, "fourth_percent": 0}, "nominal_atomic_percent": {"As": 35.0, "In": 17.0, "Se": 48.0}, "method": "One cell of this glass, which learned potentials quenched from the melt and DFT then relaxed. One cell's values scatter about the glass's. The melts were cooled under a load, which was chosen to bring six trial glasses near their measured densities. So fast a quench leaves more disorder than a real glass has, and the composition may really crystallise or unmix. VASP then calculated the cells in r²SCAN+rVV10 at one k-point, without spin. A cell counts as relaxed if no force is over 0.15 eV/Å. A learned potential proposes how the ions follow a strain or a field, and directions in which it slides are pinned. That can leave one cell's modulus a fifth too high. The moduli are Voigt's averages, an upper bound. Neighbours are counted within 0.4 Å of the sum of their covalent radii but not across four-membered rings, and their means are over the atoms. The mean bond length averages each kind of bond's median. The formation energy is from the elements' crystals and molecules, whose runs had their own cutoff and k-meshes, with no correction. The electrons' responses are plain r²SCAN's. The spectrum is of independent electrons on a finer mesh, with the empty bands raised by HSE06's shift. Tauc's line is fitted where α is 100,000 to 400,000 per cm. The index is at 1550 nm, from that spectrum alone. The index leaves out the defects' absorption, below the Tauc gap or under 0.25 eV in r²SCAN. A nearly gapless cell's index can be a fifth from the others'.", "check_against_measurements": {"summary": "Against measurements on chalcogenide films and glasses, this method's mean error, and its root-mean-square error in a change, were: density 3% low and 4% (32 cases, and 1 with no value); Young's modulus 14% low and 20% (32 cases); index 7% high and 11% (18 cases); dielectric constant κ 4% high and 24% (8 cases, and 2 with no value); Tauc gap 22% low and 29% (27 cases). Over amorphous materials of all sorts, they were 1% high and 2% for 50 bond lengths, and 1% high and 13% for 53 coordination numbers. Between like materials the Tauc gap did no better than predicting no change. There were too few cases to judge dielectric constant κ. No formation energy or thermal conductivity was compared.", "properties": {"density": {"bar": "met", "least_change_taken_as_resolved": "10%"}, "Young's modulus": {"bar": "missed, with an error in a change of 20%, against a bar of 13% and 44% for predicting no change", "least_change_taken_as_resolved": "22%"}, "refractive index": {"bar": "missed, with an error in a change of 11%, against a bar of 3.5% and 22% for predicting no change", "least_change_taken_as_resolved": "13%"}, "mean bond length": {"bar": "missed, with an error in a change of 2.7% among films, against a bar of 2% and 22% for predicting no change", "least_change_taken_as_resolved": "4%"}, "mean coordination number": {"bar": "missed, with an error in a change of 13% (15% among films), against a bar of 10% and 69% for predicting no change", "least_change_taken_as_resolved": "17%"}}, "failed": {"Tauc gap, between like materials": "an error in a change of 29%, against a bar of 9% and 24% for predicting no change"}}, "atoms_in_the_cell": {"As": 35, "In": 17, "Se": 48}, "density_g_per_cm3": 5.034, "youngs_modulus_gpa": 27.389, "mean_coordination": 2.96, "mean_bond_length_angstrom": 2.559, "formation_energy_ev_per_atom": -0.225, "static_dielectric_constant": 16.017, "refractive_index": 3.111, "tauc_gap_ev": 1.339, "bulk_modulus_gpa": 20.952, "shear_modulus_gpa": 10.681, "electronic_dielectric_constant": 8.97, "hse06_gap_between_levels_at_gamma_ev": 1.296, "failures": [], "structure_from_the_learned_potential": {"cubic_cell_side_angstrom": 14.028, "positions_angstrom": {"As": [[0.978, 6.867, 4.343], [6.418, 2.438, 3.98], [8.226, 13.392, 12.129], [11.784, 0.17, 10.784], [1.136, 12.382, 0.612], [11.051, 10.757, 11.258], [10.875, 6.109, 1.222], [9.337, 6.577, 13.382], [12.545, 0.577, 7.512], [5.339, 0.696, 10.703], [12.705, 12.822, 0.33], [7.18, 3.564, 11.512], [11.26, 7.23, 11.962], [4.586, 5.216, 5.061], [4.966, 2.92, 5.918], [0.137, 7.191, 6.615], [7.79, 9.411, 7.546], [12.458, 5.051, 11.967], [12.312, 7.776, 0.144], [10.961, 9.857, 0.273], [2.01, 4.246, 3.809], [6.991, 12.307, 3.503], [1.807, 1.871, 1.541], [8.651, 8.952, 13.77], [12.243, 10.407, 9.075], [10.206, 2.933, 3.278], [7.976, 5.764, 10.546], [9.955, 9.309, 6.304], [10.987, 8.401, 8.386], [13.896, 2.957, 9.483], [9.814, 12.704, 10.318], [10.758, 1.324, 12.722], [4.871, 13.185, 2.535], [10.465, 3.607, 11.8], [12.857, 12.32, 11.955]], "In": [[1.448, 4.597, 12.814], [3.707, 8.035, 6.416], [4.88, 6.409, 12.271], [3.53, 5.504, 1.633], [4.664, 12.231, 13.012], [6.602, 3.105, 7.974], [8.49, 0.524, 1.438], [1.141, 11.244, 10.863], [2.379, 0.548, 7.576], [9.781, 7.798, 2.972], [5.265, 11.715, 6.771], [0.757, 3.51, 6.056], [2.207, 8.305, 13.395], [13.565, 10.297, 3.332], [1.665, 11.255, 6.822], [9.266, 0.624, 6.161], [10.106, 3.053, 9.184]], "Se": [[4.546, 7.747, 0.47], [0.199, 0.917, 5.741], [3.357, 0.197, 11.926], [4.363, 11.208, 1.31], [0.173, 3.376, 2.461], [0.546, 2.408, 11.646], [6.801, 0.045, 5.227], [8.247, 1.176, 8.7], [0.821, 12.54, 2.953], [0.013, 9.096, 9.926], [6.162, 10.389, 4.615], [7.625, 8.707, 1.852], [3.237, 12.961, 5.58], [9.293, 12.514, 0.058], [11.217, 2.528, 6.831], [7.588, 11.742, 7.918], [2.727, 8.451, 4.0], [3.288, 10.204, 11.76], [8.984, 8.867, 9.63], [5.786, 5.052, 2.988], [4.82, 0.117, 8.452], [2.092, 3.112, 8.352], [8.398, 3.409, 4.954], [2.125, 6.338, 7.598], [13.118, 7.722, 3.273], [13.082, 5.251, 9.662], [5.928, 0.539, 0.87], [8.478, 5.038, 8.29], [9.609, 7.12, 5.44], [5.099, 3.224, 10.247], [10.235, 0.534, 3.475], [1.05, 6.283, 0.786], [2.41, 6.474, 11.298], [11.111, 12.879, 6.696], [5.929, 6.757, 6.259], [6.294, 4.551, 13.434], [3.116, 1.969, 3.547], [12.594, 1.219, 0.254], [3.327, 3.234, 0.153], [5.98, 6.926, 10.029], [13.493, 10.439, 5.962], [9.023, 3.106, 1.235], [12.853, 5.174, 6.33], [3.643, 10.022, 8.06], [0.823, 12.856, 8.817], [6.695, 11.693, 11.484], [0.418, 10.078, 0.409], [10.87, 10.302, 2.652]]}}, "structure_relaxed_by_dft": {"cubic_cell_side_angstrom": 14.026, "positions_angstrom": {"As": [[0.811, 6.862, 4.252], [6.69, 2.737, 3.844], [8.382, 13.299, 12.147], [11.813, 0.223, 10.717], [1.15, 12.467, 0.658], [11.37, 10.755, 11.32], [10.85, 6.024, 1.303], [9.459, 6.562, 13.348], [12.485, 0.447, 7.421], [5.254, 0.582, 10.823], [12.778, 13.061, 0.257], [7.092, 3.573, 11.604], [11.431, 7.121, 11.941], [4.502, 5.093, 5.229], [5.149, 2.773, 5.803], [13.719, 7.164, 6.424], [8.028, 9.376, 7.673], [12.36, 4.841, 11.711], [12.329, 7.629, 0.206], [10.737, 10.369, 0.335], [1.908, 4.389, 3.751], [7.089, 12.358, 3.566], [1.569, 1.984, 1.52], [8.717, 8.93, 13.685], [12.546, 10.464, 9.138], [10.356, 2.949, 3.209], [8.03, 5.731, 10.612], [10.158, 9.385, 6.389], [11.266, 8.423, 8.427], [0.009, 2.811, 9.091], [9.974, 12.562, 10.366], [10.807, 1.26, 12.735], [4.944, 13.281, 2.593], [10.298, 3.503, 11.837], [13.082, 12.487, 11.896]], "In": [[1.111, 4.679, 12.501], [3.422, 7.958, 6.551], [4.838, 6.362, 12.394], [3.546, 5.414, 1.78], [4.782, 12.172, 13.231], [6.505, 2.838, 8.092], [8.68, 0.445, 1.57], [1.589, 11.615, 10.897], [2.485, 0.665, 7.385], [9.754, 7.834, 2.991], [5.389, 11.733, 6.693], [0.493, 3.37, 5.797], [2.022, 8.438, 13.125], [13.497, 10.426, 3.353], [1.791, 11.318, 6.878], [9.051, 13.902, 6.87], [10.114, 3.057, 9.146]], "Se": [[4.161, 7.67, 0.592], [0.109, 0.791, 5.613], [3.229, 14.001, 12.036], [4.302, 11.23, 1.534], [14.025, 3.573, 2.436], [0.762, 2.332, 11.207], [6.929, 0.068, 5.288], [8.216, 1.073, 9.15], [0.792, 12.628, 3.001], [0.37, 9.345, 10.164], [6.385, 10.375, 4.634], [7.608, 8.606, 1.69], [3.331, 12.973, 5.5], [8.884, 12.116, 0.213], [10.84, 2.141, 6.739], [7.624, 11.71, 8.1], [2.672, 8.333, 4.036], [3.574, 10.154, 11.791], [9.248, 8.798, 9.728], [5.845, 5.134, 3.168], [4.856, 0.11, 8.527], [2.2, 3.293, 7.875], [8.608, 3.683, 4.852], [1.56, 6.617, 7.78], [13.0, 7.858, 3.17], [12.708, 4.912, 9.321], [6.106, 0.398, 0.798], [8.303, 4.897, 8.319], [9.582, 7.233, 5.505], [5.021, 3.244, 10.321], [10.444, 0.561, 3.458], [0.488, 6.559, 0.343], [2.488, 6.457, 11.168], [11.249, 12.569, 6.593], [5.642, 6.595, 6.618], [6.238, 4.516, 13.573], [3.038, 2.067, 3.389], [12.826, 1.452, 14.008], [2.948, 3.446, 0.052], [6.242, 7.28, 10.429], [13.723, 10.196, 6.008], [8.998, 3.048, 1.238], [12.568, 4.979, 6.055], [3.782, 10.056, 8.069], [0.945, 13.024, 8.753], [6.595, 11.918, 11.354], [0.37, 10.208, 0.398], [10.728, 10.45, 2.744]]}}, "run_times": ["melt and quench on a learned NEP in LAMMPS, and an anneal on PET-MAD-S 1.6, 6 runs (100 atoms): 1,177 to 1,246 s each on 4 vCPUs (AMD EPYC).", "r²SCAN+rVV10 relaxation in VASP, 6 runs (100 atoms): 423 to 2,032 s each on 16 vCPUs (AMD EPYC, Intel Xeon).", "r²SCAN response to a field in VASP, 4 runs (100 atoms): 1,697 to 2,156 s each on 16 vCPUs (AMD EPYC, Intel Xeon).", "r²SCAN+rVV10 force constants in VASP, 4 runs (100 atoms): 422 to 799 s each on 16 vCPUs (AMD EPYC, Intel Xeon).", "r²SCAN+rVV10 elastic constants in VASP, 6 runs (100 atoms): 598 to 829 s each on 16 vCPUs (AMD EPYC, Intel Xeon).", "HSE06 levels in VASP, 4 runs (100 atoms): 183 to 218 s each on 16 vCPUs (AMD EPYC, Intel Xeon).", "r²SCAN optical spectrum in VASP, 4 runs (100 atoms): 402 to 527 s each on 16 vCPUs (AMD EPYC, Intel Xeon)."]}